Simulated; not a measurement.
{"material": "amorphous P₀.₆Ta₀.₄O₂.₅ on GaN", "family": "amorphous insulators on GaN and silicon carbide", "design": {"channel": "GaN", "host": "P", "guest": "Ta", "share": 0.4, "nitrogen": 0}, "what": "one cell of amorphous P₀.₆Ta₀.₄O₂.₅", "formula": "Ta12O75P18", "method": "Quenched from the melt with the learned potential PET-MAD, which also gave the vibrations, and relaxed with its cell in r²SCAN (our DFT code). The gap with vibrations is from one snapshot, so its difference from the gap at rest is noisy. A gap is at Γ. It passes over one filled level for every 20 anions, and up to as many empty ones that are spread over fewer than ten atoms. The optical permittivity is from r²SCAN in VASP.", "check_against_measurements": {"summary": "Barriers for holes were compared with 18 photoemission values from three groups, mostly of simple oxides on GaN. A change of insulator within one group's values was 0.63 eV off, against 1.03 eV for predicting no change, but among the metal oxides alone it was hardly better than predicting no change. Barriers for electrons failed the same check (1.6 eV off, no better than no change), and oxynitrides, the interface's own dipole and the other properties are unchecked.", "properties": {"barrier for holes": {"bar": "missed, with an error in a change of 0.63 eV, where 0.5 was allowed and predicting no change gives 1.03", "least_change_taken_as_resolved": "0.65 eV"}}, "failed": {"barrier for electrons": "an error in a change of 1.63 eV, against a bar of 0.50 and 1.60 for predicting no change"}}, "caveats": ["The hybrid's gaps of these glasses can miss those of real films by about 2 eV either way. Silica's is 9.9 eV against a measured 8.9 (Afanas'ev and Stesmans, 2000), and MgO's barriers on GaN are 2.3 eV for holes and 0.1 for electrons, against a measured 1.2 and 2.8 (Supardan and colleagues, 2019)."], "caution": "Some of these results are doubtful; see the notes after them.", "quench_ps": 13.8, "partly_crystallised": false, "density_g_cm3": 3.642, "optical_permittivity_zz": 2.485, "gap_ev": {"r2scan": 3.811, "hse06": 4.982, "dielectric_dependent_pbe0": 7.251, "dielectric_dependent_pbe0_with_vibrations": 6.912}, "cations": {"P": {"anions_around": 4.0, "median_bond_angstrom": 1.533}, "Ta": {"anions_around": 6.0, "median_bond_angstrom": 1.999}}, "largest_force_left_ev_angstrom": 0.033, "structure_from_learned_potential": {"lattice_angstrom": [[12.096, 0.0, 0.0], [0.0, 12.096, 0.0], [0.0, 0.0, 12.096]], "sites_fractional": [["O", 0.5825, 0.6047, 0.4758], ["P", 0.0822, 0.2071, 0.6842], ["P", 0.806, 0.4619, 0.5099], ["O", 0.2957, 0.6511, 0.9427], ["P", 0.3762, 0.7091, 0.6757], ["O", 0.2057, 0.1721, 0.1203], ["O", 0.5033, 0.6765, 0.9637], ["P", 0.8117, 0.8077, 0.372], ["O", 0.6861, 0.1364, 0.9272], ["O", 0.283, 0.6402, 0.7244], ["Ta", 0.0465, 0.8117, 0.2141], ["O", 0.7345, 0.732, 0.3069], ["O", 0.5333, 0.7135, 0.2791], ["P", 0.426, 0.9853, 0.1258], ["O", 0.214, 0.7698, 0.2271], ["O", 0.9139, 0.8395, 0.1023], ["O", 0.1447, 0.3706, 0.1445], ["O", 0.94, 0.4843, 0.1447], ["O", 0.9684, 0.2621, 0.7345], ["Ta", 0.4647, 0.7103, 0.419], ["O", 0.8188, 0.5033, 0.3892], ["O", 0.313, 0.4417, 0.8507], ["P", 0.9879, 0.2069, 0.854], ["O", 0.8914, 0.5876, 0.7865], ["O", 0.7407, 0.9115, 0.3838], ["O", 0.8928, 0.3939, 0.5556], ["O", 0.9354, 0.092, 0.386], ["O", 0.487, 0.8893, 0.1838], ["O", 0.474, 0.716, 0.7539], ["O", 0.1168, 0.5182, 0.9653], ["O", 0.9162, 0.8394, 0.3073], ["Ta", 0.5841, 0.6133, 0.8307], ["O", 0.0846, 0.1323, 0.799], ["Ta", 0.1678, 0.0448, 0.217], ["O", 0.9958, 0.6452, 0.6201], ["O", 0.8537, 0.7528, 0.4788], ["O", 0.7007, 0.862, 0.1351], ["O", 0.5275, 0.4788, 0.8726], ["Ta", 0.2097, 0.5512, 0.8375], ["O", 0.0822, 0.5005, 0.7433], ["P", 0.5794, 0.1225, 0.2456], ["O", 0.3934, 0.9697, 0.0112], ["O", 0.0825, 0.6843, 0.8121], ["O", 0.3349, 0.8316, 0.6515], ["O", 0.5214, 0.2622, 0.8896], ["O", 0.5842, 0.5378, 0.6765], ["Ta", 0.8264, 0.437, 0.242], ["P", 0.8013, 0.6699, 0.8464], ["O", 0.4087, 0.5115, 0.0466], ["O", 0.4936, 0.3259, 0.1007], ["Ta", 0.0861, 0.5248, 0.1116], ["P", 0.2397, 0.2913, 0.1212], ["O", 0.2244, 0.5633, 0.1887], ["O", 0.479, 0.4305, 0.29], ["Ta", 0.8807, 0.1401, 0.2431], ["O", 0.0506, 0.1295, 0.5884], ["O", 0.3427, 0.6424, 0.3306], ["P", 0.6393, 0.5402, 0.5656], ["O", 0.1759, 0.2797, 0.6662], ["O", 0.723, 0.5882, 0.9129], ["Ta", 0.4364, 0.3735, 0.9537], ["O", 0.7021, 0.4363, 0.1735], ["O", 0.7673, 0.5732, 0.5761], ["O", 0.1121, 0.9265, 0.1266], ["O", 0.4047, 0.6563, 0.5665], ["Ta", 0.6097, 0.8536, 0.2861], ["P", 0.2638, 0.8544, 0.5386], ["O", 0.3268, 0.0141, 0.2067], ["O", 0.6945, 0.1661, 0.2338], ["P", 0.8006, 0.1117, 0.9731], ["O", 0.5478, 0.8377, 0.4365], ["O", 0.572, 0.0233, 0.3208], ["Ta", 0.0679, 0.0392, 0.4551], ["P", 0.458, 0.3327, 0.224], ["O", 0.5022, 0.2224, 0.2843], ["P", 0.2852, 0.6691, 0.223], ["P", 0.3969, 0.6325, 0.0168], ["P", 0.8126, 0.9117, 0.1077], ["O", 0.8571, 0.7586, 0.9047], ["O", 0.0569, 0.7048, 0.3632], ["O", 0.1723, 0.7669, 0.5511], ["O", 0.0061, 0.9049, 0.5181], ["P", 0.6427, 0.2358, 0.8302], ["O", 0.5167, 0.0871, 0.1346], ["O", 0.0158, 0.2774, 0.9469], ["Ta", 0.0178, 0.7519, 0.5001], ["O", 0.8707, 0.2947, 0.2761], ["O", 0.3747, 0.6946, 0.1284], ["O", 0.6756, 0.4215, 0.5186], ["O", 0.0202, 0.1203, 0.1911], ["P", 0.0122, 0.609, 0.7415], ["O", 0.8386, 0.1748, 0.0717], ["O", 0.1043, 0.9323, 0.326], ["O", 0.6227, 0.1771, 0.7269], ["O", 0.2181, 0.9695, 0.5349], ["O", 0.1656, 0.1193, 0.3602], ["O", 0.7172, 0.3303, 0.8489], ["O", 0.7094, 0.7015, 0.7599], ["O", 0.2956, 0.3128, 0.0105], ["O", 0.8874, 0.1239, 0.8744], ["O", 0.3261, 0.3077, 0.2177], ["O", 0.3399, 0.8252, 0.4436], ["O", 0.0479, 0.674, 0.134], ["O", 0.8294, 0.9987, 0.1976], ["O", 0.8021, 0.9823, 0.9955]]}, "structure_after_r2scan": {"lattice_angstrom": [[11.718, 0.577, -0.278], [0.577, 12.799, 0.372], [-0.278, 0.372, 11.988]], "sites_fractional": [["O", 0.6215, 0.6474, 0.5018], ["P", 0.0531, 0.204, 0.6581], ["P", 0.7507, 0.4227, 0.4895], ["O", 0.325, 0.6615, 0.9541], ["P", 0.3981, 0.711, 0.6993], ["O", 0.2145, 0.2015, 0.1556], ["O", 0.5353, 0.6472, 0.0057], ["P", 0.8201, 0.7965, 0.3534], ["O", 0.6625, 0.1336, 0.8851], ["O", 0.301, 0.6519, 0.74], ["Ta", 0.0605, 0.8314, 0.2051], ["O", 0.7391, 0.7329, 0.2878], ["O", 0.5306, 0.7257, 0.2902], ["P", 0.4143, 0.993, 0.1053], ["O", 0.2266, 0.7721, 0.2122], ["O", 0.9194, 0.8512, 0.0776], ["O", 0.1393, 0.3934, 0.1493], ["O", 0.9525, 0.5039, 0.2185], ["O", 0.9321, 0.2579, 0.7028], ["Ta", 0.4735, 0.7288, 0.4349], ["O", 0.7427, 0.4766, 0.3703], ["O", 0.3207, 0.4547, 0.8547], ["P", 0.9618, 0.211, 0.8288], ["O", 0.9005, 0.6086, 0.7926], ["O", 0.7435, 0.896, 0.3722], ["O", 0.8081, 0.3178, 0.5042], ["O", 0.9207, 0.1038, 0.3624], ["O", 0.4852, 0.8928, 0.1589], ["O", 0.4968, 0.7048, 0.7875], ["O", 0.1549, 0.5458, 0.9943], ["O", 0.9188, 0.8289, 0.2857], ["Ta", 0.6137, 0.5945, 0.871], ["O", 0.0729, 0.1445, 0.7844], ["Ta", 0.1572, 0.0606, 0.2096], ["O", 0.0016, 0.6585, 0.6259], ["O", 0.8698, 0.7356, 0.4608], ["O", 0.7063, 0.891, 0.134], ["O", 0.5422, 0.4765, 0.8923], ["Ta", 0.2236, 0.5765, 0.8612], ["O", 0.101, 0.5189, 0.7625], ["P", 0.5676, 0.1072, 0.2328], ["O", 0.3745, 0.9931, 0.9891], ["O", 0.086, 0.6953, 0.8187], ["O", 0.3522, 0.8324, 0.6703], ["O", 0.503, 0.275, 0.873], ["O", 0.6455, 0.5759, 0.705], ["Ta", 0.8097, 0.4473, 0.229], ["P", 0.8431, 0.587, 0.9104], ["O", 0.4162, 0.4992, 0.0608], ["O", 0.5061, 0.3107, 0.1029], ["Ta", 0.0713, 0.5511, 0.127], ["P", 0.2399, 0.3135, 0.1343], ["O", 0.2197, 0.5719, 0.2178], ["O", 0.5323, 0.3908, 0.293], ["Ta", 0.8625, 0.1526, 0.213], ["O", 0.025, 0.119, 0.5776], ["O", 0.3488, 0.6508, 0.3558], ["P", 0.6642, 0.5579, 0.5854], ["O", 0.135, 0.2748, 0.622], ["O", 0.7652, 0.4996, 0.8903], ["Ta", 0.4351, 0.3763, 0.958], ["O", 0.7197, 0.5005, 0.1182], ["O", 0.7942, 0.5179, 0.5644], ["O", 0.1093, 0.9472, 0.1185], ["O", 0.4336, 0.6678, 0.59], ["Ta", 0.6059, 0.8531, 0.2769], ["P", 0.2647, 0.858, 0.5607], ["O", 0.3196, 0.0158, 0.1913], ["O", 0.6841, 0.1449, 0.2199], ["P", 0.7806, 0.1138, 0.943], ["O", 0.5435, 0.8506, 0.4304], ["O", 0.565, 0.0108, 0.3086], ["Ta", 0.0539, 0.0386, 0.4463], ["P", 0.4735, 0.3194, 0.2263], ["O", 0.4894, 0.1999, 0.2792], ["P", 0.29, 0.6636, 0.2401], ["P", 0.4181, 0.6167, 0.0414], ["P", 0.8177, 0.928, 0.096], ["O", 0.9345, 0.5669, 0.0019], ["O", 0.0942, 0.7338, 0.3726], ["O", 0.1767, 0.7787, 0.5839], ["O", 0.9944, 0.9071, 0.4989], ["P", 0.6037, 0.2328, 0.7899], ["O", 0.5038, 0.0851, 0.1186], ["O", 0.9769, 0.2799, 0.9185], ["Ta", 0.0312, 0.7627, 0.5013], ["O", 0.8361, 0.3011, 0.2214], ["O", 0.391, 0.6636, 0.1547], ["O", 0.6242, 0.451, 0.5399], ["O", 0.0128, 0.1424, 0.167], ["P", 0.0226, 0.6223, 0.7479], ["O", 0.8059, 0.176, 0.0409], ["O", 0.0989, 0.9453, 0.315], ["O", 0.5507, 0.1818, 0.6985], ["O", 0.2082, 0.9681, 0.5481], ["O", 0.1557, 0.1117, 0.3595], ["O", 0.6904, 0.3086, 0.7859], ["O", 0.7492, 0.6799, 0.9154], ["O", 0.2931, 0.325, 0.0203], ["O", 0.8745, 0.1236, 0.8527], ["O", 0.337, 0.3395, 0.2244], ["O", 0.3337, 0.8287, 0.4609], ["O", 0.0452, 0.6925, 0.1459], ["O", 0.8573, 0.0068, 0.1761], ["O", 0.7899, 0.9926, 0.9767]]}, "notes_on_the_results": {"known_limit": "Against 12 measured cases on GaN and SiC, ten of this method's conduction edges were within about 0.8 eV, as often high as low. MgO's was about 3 eV too low, and that of an oxide of Al and Ti 1.5 eV too high. So a change in the barrier for electrons between insulators was no better than predicting none. "}, "run_times": ["r²SCAN and HSE06 on the channel's crystal in our DFT code (4 atoms): 11 s on 16 vCPUs (Intel Xeon).", "melt, quench and vibrations of the glass with PET-MAD, 6 runs (105 atoms): 1,530 to 1,684 s each on 4 vCPUs (AMD EPYC).", "r²SCAN relaxation of the glass in our DFT code, 6 runs (105 atoms): 184 to 747 s each on 16 vCPUs (AMD EPYC).", "levels of the glass in our DFT code, once with HSE06 and twice with dielectric-dependent PBE0, 6 runs (105 atoms): 225 to 333 s each on 16 vCPUs (AMD EPYC).", "melt and quench of the insulator on the channel with PET-MAD, 10 runs (282 atoms): 1,010 to 1,637 s each on 16 vCPUs (AMD EPYC, Intel Xeon).", "r²SCAN relaxation of the stack in our DFT code, 10 runs (372 atoms): 543 to 917 s each on 16 vCPUs (AMD EPYC)."]}